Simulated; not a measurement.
{"material": "amorphous SiO₂/largely crystalline HfO₂ with an oxide layer of 75% Mo and 25% Ge", "family": "dipole layers between amorphous silica and largely crystalline hafnia", "design": {"dopant": "Ge", "codopant": "Mo", "share": 75}, "added_cations_1e14_per_cm2": {"Ge": 1.81, "Mo": 5.44}, "method": "Learned potentials made this structure. NEP89 quenched the two films, and PET-MAD relaxed them, and then, with every mass set to 25 u, melted the middle of the stack at 5000 K, held it at 3200 K for 4.5 ps, cooled it to 1400 K in 9 ps and then to 100 K, and relaxed it. r²SCAN at 500 eV (PAW, Γ point, dipole correction) then relaxed it for up to 12 steps, towards 0.12 eV/Å. Atoms tagged 0 stayed where the potentials put them, and those tagged 2 moved as one body. The undoped stacks' and crystalline oxides' values were calculated beforehand in the DFT code, with the same PAW files. A threshold shift is the vacuum step of a blank, which is the same stack with a layer of HfO₂, less this stack's.", "check_against_measurements": "This method missed its check: for six elements, differences between mean shifts were 0.32 V off, where 0.25 was allowed and predicting no change gives 0.44. That supports a large change's direction, and not its size. The other quantities are unchecked. No measured shift was compared for Ge. No measured shift was compared for Mo.", "limits": "There is no silicon channel, gate metal or fixed charge, and the layer was put at the interface by hand. The potentials have no explicit long-range electrostatics. PET-MAD's energies favour large dipoles more than r²SCAN's do, so it probably exaggerates differences between layers. The slab's free faces can set its gap. The melt's height is fixed by an assumed volume for each oxide, which the added thickness mostly repeats.", "note": "This is one small glass. Its step scatters from glass to glass by 0.6 to 1.2 V, depending on the layer, so only the mean of many is a prediction. A state's shares are as the DFT code divides it among the atoms, and another division would give other shares.", "zero_of_the_shifts": "The blank only adds HfO₂ to HfO₂, which should shift nothing, yet its vacuum step lies 0.26 ± 0.05 V from that of the stack with no layer, for an unknown cause. So the zero of these shifts is unsure by about that much, and those from the blank were mostly more negative than the measured ones. This layer's mean shift is negative from the blank and positive from the stack with no layer, so the calculation doesn't show which way it moves a threshold.", "threshold_shift_of_all_cells_V": {"mean": -0.179, "standard_error": 0.084, "cells": 123, "mean_from_the_stack_with_no_layer": 0.086}, "r2SCAN": {"vacuum_step_hafnia_less_silica_eV": -1.488, "slab_gap_eV": 2.589, "highest_filled_state_shares": {"Si": 0.0, "O": 0.95, "Hf": 0.05, "Mo": 0.0, "Ge": 0.0}, "lowest_empty_state_shares": {"Si": 0.0, "O": 0.38, "Hf": 0.03, "Mo": 0.58, "Ge": 0.02}, "threshold_shift_V": 0.115, "largest_force_left_eV_per_angstrom": 0.082, "dopants": {"Ge": {"effective_coordination_number": 4.41, "oxygen_bond_angstrom": 1.783, "share_of_its_oxygens_on_Si": 0.0, "share_of_its_oxygens_on_Hf": 0.38}, "Mo": {"effective_coordination_number": 3.83, "oxygen_bond_angstrom": 1.775, "share_of_its_oxygens_on_Si": 0.12, "share_of_its_oxygens_on_Hf": 0.44}}, "Si_O_Si_bridges": 45, "oxygens_on_one_Si": 6, "O_O_bonds": 0}, "structure_from_the_learned_potentials": {"cell_angstrom": [10.5, 10.5, 30.0], "elements": "Si Si Si O Si O Si O O O O Si Si Si Si O O Si O Si Si O O Si O Si O O Si O O Si O Si O Si Si O Si Si Si O O O O O O O O Si O O O O Si O O O O O O O O O O O O O O O O O O Hf Hf O O O O O O O O O Hf O O O O O O O O Hf O O O Hf O Hf O O Hf O Hf Hf Hf O O O Hf O O Hf Hf O O Hf O O Hf Hf O O O Hf Hf O O Hf Hf O Hf O O O O Hf Hf O O Hf O O Mo Mo O O O O O O O O O Mo Mo O Mo O Ge O O O O O O Ge O Mo O O O O", "tags": "101111000111011101011101101001101000010001110000010101001001000001010111211112112111222122212111221211221122222222112222112121111211212112121221111111111111111111111111111111", "positions_angstrom": [[2.833, 6.282, 11.327], [4.583, 10.281, 5.975], [5.614, 6.022, 10.863], [0.325, 0.636, 10.741], [7.814, 0.18, 13.648], [8.278, 3.96, 9.926], [7.96, 3.932, 8.361], [3.571, 0.845, 5.218], [2.392, 4.998, 7.48], [1.997, 2.166, 11.834], [5.821, 6.889, 9.518], [8.455, 6.344, 11.727], [2.43, 1.911, 5.734], [1.914, 0.775, 10.981], [4.512, 3.228, 10.149], [2.864, 0.834, 9.678], [4.439, 0.126, 7.578], [1.846, 3.603, 11.094], [9.932, 1.533, 7.234], [9.419, 3.794, 11.043], [9.296, 0.946, 11.113], [4.373, 6.482, 11.79], [4.771, 2.489, 8.756], [1.087, 8.739, 11.726], [5.416, 4.498, 10.391], [3.667, 1.329, 8.38], [2.975, 6.4, 9.7], [2.744, 3.464, 5.306], [8.448, 7.494, 6.532], [8.76, 7.344, 12.893], [2.28, 9.856, 11.632], [3.612, 7.319, 6.262], [2.961, 3.617, 9.943], [7.721, 10.218, 5.794], [0.664, 5.128, 5.614], [2.115, 6.365, 8.311], [6.062, 6.389, 8.001], [9.162, 2.405, 11.794], [2.249, 4.91, 5.855], [8.604, 1.15, 8.087], [9.87, 1.815, 5.63], [2.249, 4.89, 11.977], [0.23, 8.533, 10.305], [8.81, 6.822, 10.207], [9.361, 3.34, 5.292], [0.924, 1.578, 5.165], [7.606, 2.42, 7.902], [9.434, 7.773, 7.81], [8.337, 8.736, 5.492], [10.01, 7.437, 9.306], [4.711, 6.505, 7.141], [4.771, 2.214, 11.396], [7.852, 10.403, 7.406], [8.525, 0.043, 12.188], [9.651, 4.77, 6.036], [9.295, 4.494, 7.609], [0.62, 6.338, 8.911], [6.132, 10.405, 5.449], [3.072, 6.178, 5.206], [9.3, 5.005, 12.069], [4.128, 8.732, 5.676], [7.008, 7.414, 7.226], [8.808, 6.131, 5.702], [6.715, 4.896, 7.99], [2.352, 7.602, 7.272], [0.299, 9.074, 13.081], [8.712, 0.802, 5.05], [1.858, 7.353, 11.962], [2.51, 1.845, 7.362], [8.631, 0.839, 9.654], [6.881, 6.062, 11.812], [0.402, 3.746, 10.402], [8.631, 1.704, 24.876], [2.98, 7.09, 20.912], [5.603, 1.871, 19.557], [5.465, 8.34, 13.757], [1.928, 6.916, 16.847], [8.6, 3.455, 22.922], [3.408, 6.419, 14.487], [3.69, 2.283, 16.712], [0.946, 8.69, 24.95], [6.729, 6.726, 19.915], [4.883, 10.416, 19.333], [9.786, 1.558, 21.214], [4.755, 5.192, 23.406], [8.634, 8.697, 24.886], [8.598, 10.444, 22.93], [1.707, 5.94, 19.913], [5.875, 3.446, 23.11], [3.385, 1.697, 24.888], [8.603, 6.954, 22.92], [9.774, 8.669, 21.317], [0.63, 6.949, 23.12], [0.422, 1.647, 19.025], [4.64, 1.58, 21.264], [9.373, 5.277, 21.03], [3.386, 8.688, 24.876], [7.344, 6.946, 24.502], [7.406, 1.39, 20.364], [10.011, 5.201, 23.407], [4.277, 7.283, 19.199], [6.663, 3.779, 20.103], [7.339, 3.45, 24.502], [3.351, 6.926, 22.928], [8.455, 7.194, 20.865], [3.275, 10.442, 20.814], [10.011, 8.696, 23.419], [3.345, 10.449, 22.931], [3.346, 3.437, 22.922], [3.384, 5.184, 24.882], [10.011, 1.698, 23.414], [0.944, 1.698, 24.944], [0.941, 5.198, 24.94], [7.342, 10.448, 24.51], [5.367, 5.214, 19.427], [6.686, 2.043, 17.535], [0.623, 3.448, 23.124], [2.095, 10.444, 24.519], [6.195, 8.694, 24.934], [0.624, 10.445, 23.136], [8.425, 3.175, 20.858], [5.88, 8.652, 19.84], [6.19, 5.197, 24.931], [7.202, 8.862, 21.341], [8.631, 5.205, 24.873], [0.02, 5.287, 19.209], [9.695, 8.087, 14.383], [6.224, 0.451, 13.358], [8.182, 1.475, 14.625], [2.094, 6.94, 24.513], [9.126, 8.741, 17.776], [2.675, 9.792, 15.27], [4.754, 1.698, 23.412], [1.57, 3.483, 18.356], [6.192, 1.703, 24.935], [9.556, 7.148, 19.062], [4.55, 8.66, 21.346], [4.762, 8.692, 23.409], [8.678, 10.292, 20.75], [5.87, 10.447, 23.125], [2.756, 8.973, 17.967], [2.095, 3.444, 24.511], [5.876, 6.942, 23.111], [4.473, 5.484, 21.154], [5.041, 1.881, 13.22], [1.78, 9.8, 16.688], [7.648, 9.22, 18.999], [8.184, 10.412, 16.814], [2.261, 4.363, 15.858], [1.438, 0.924, 17.287], [5.616, 3.273, 13.994], [1.982, 1.19, 20.059], [6.485, 6.116, 15.107], [8.074, 3.994, 15.588], [8.193, 9.403, 14.494], [8.084, 1.622, 16.497], [8.113, 5.437, 16.52], [9.947, 10.341, 19.01], [3.09, 3.681, 17.406], [8.606, 7.339, 16.289], [1.884, 5.99, 15.319], [9.696, 5.134, 17.342], [6.887, 5.276, 17.738], [4.756, 7.903, 16.504], [2.102, 8.821, 20.791], [9.81, 3.371, 19.459], [4.058, 5.436, 17.604], [3.492, 7.247, 17.593], [0.119, 9.076, 16.308], [5.088, 7.135, 14.846], [9.571, 2.135, 17.224], [0.41, 6.415, 14.62], [3.596, 1.466, 13.964], [4.371, 3.407, 18.918]]}, "structure_after_r2SCAN": {"cell_angstrom": [10.5, 10.5, 30.0], "elements": "Si Si Si O Si O Si O O O O Si Si Si Si O O Si O Si Si O O Si O Si O O Si O O Si O Si O Si Si O Si Si Si O O O O O O O O Si O O O O Si O O O O O O O O O O O O O O O O O O Hf Hf O O O O O O O O O Hf O O O O O O O O Hf O O O Hf O Hf O O Hf O Hf Hf Hf O O O Hf O O Hf Hf O O Hf O O Hf Hf O O O Hf Hf O O Hf Hf O Hf O O O O Hf Hf O O Hf O O Mo Mo O O O O O O O O O Mo Mo O Mo O Ge O O O O O O Ge O Mo O O O O", "tags": "101111000111011101011101101001101000010001110000010101001001000001010111211112112111222122212111221211221122222222112222112121111211212112121221111111111111111111111111111111", "positions_angstrom": [[2.873, 6.304, 11.311], [4.583, 10.281, 5.975], [5.678, 6.011, 10.875], [0.354, 0.657, 10.796], [7.917, 0.247, 13.719], [8.317, 3.994, 9.917], [7.96, 3.932, 8.361], [3.571, 0.845, 5.218], [2.392, 4.998, 7.48], [2.047, 2.198, 11.868], [5.852, 6.878, 9.525], [8.521, 6.38, 11.797], [2.43, 1.911, 5.734], [1.945, 0.816, 11.007], [4.572, 3.219, 10.166], [2.858, 0.866, 9.682], [4.439, 0.126, 7.578], [1.893, 3.632, 11.122], [9.932, 1.533, 7.234], [9.46, 3.817, 11.029], [9.315, 0.966, 11.125], [4.415, 6.468, 11.768], [4.771, 2.489, 8.756], [1.153, 8.782, 11.678], [5.507, 4.471, 10.426], [3.667, 1.329, 8.38], [2.99, 6.407, 9.686], [2.744, 3.464, 5.306], [8.448, 7.494, 6.532], [8.843, 7.264, 13.061], [2.347, 9.901, 11.64], [3.612, 7.319, 6.262], [3.03, 3.655, 9.995], [7.721, 10.218, 5.794], [0.664, 5.128, 5.614], [2.115, 6.365, 8.311], [6.062, 6.389, 8.001], [9.172, 2.434, 11.778], [2.249, 4.91, 5.855], [8.604, 1.15, 8.087], [9.87, 1.815, 5.63], [2.262, 4.936, 11.994], [0.331, 8.582, 10.237], [8.884, 6.922, 10.299], [9.361, 3.34, 5.292], [0.924, 1.578, 5.165], [7.606, 2.42, 7.902], [9.434, 7.773, 7.81], [8.337, 8.736, 5.492], [10.043, 7.469, 9.304], [4.711, 6.505, 7.141], [4.836, 2.189, 11.403], [7.852, 10.403, 7.406], [8.541, 0.088, 12.221], [9.651, 4.77, 6.036], [9.295, 4.494, 7.609], [0.62, 6.335, 8.914], [6.132, 10.405, 5.449], [3.072, 6.178, 5.206], [9.352, 5.018, 12.066], [4.128, 8.732, 5.676], [7.008, 7.414, 7.226], [8.808, 6.131, 5.702], [6.715, 4.896, 7.99], [2.352, 7.602, 7.272], [0.324, 9.12, 13.008], [8.712, 0.802, 5.05], [1.924, 7.402, 11.942], [2.51, 1.845, 7.362], [8.673, 0.836, 9.655], [6.939, 6.112, 11.833], [0.453, 3.751, 10.411], [8.88, 1.859, 24.94], [3.255, 7.248, 20.959], [5.886, 2.028, 19.632], [5.879, 8.272, 13.73], [2.314, 7.262, 16.754], [8.85, 3.61, 22.985], [3.759, 6.492, 14.51], [3.933, 2.469, 16.731], [1.195, 8.845, 25.013], [7.01, 6.874, 19.994], [5.177, 10.574, 19.411], [10.045, 1.707, 21.299], [5.004, 5.348, 23.47], [8.883, 8.852, 24.949], [8.847, 10.599, 22.993], [2.0, 6.109, 19.903], [6.124, 3.601, 23.173], [3.634, 1.852, 24.952], [8.853, 7.11, 22.984], [10.048, 8.824, 21.376], [0.88, 7.104, 23.184], [0.712, 1.768, 19.003], [4.895, 1.745, 21.322], [9.66, 5.417, 21.092], [3.635, 8.843, 24.94], [7.594, 7.101, 24.566], [7.682, 1.54, 20.423], [10.26, 5.356, 23.471], [4.589, 7.438, 19.257], [6.93, 3.929, 20.198], [7.588, 3.605, 24.566], [3.601, 7.081, 22.992], [8.743, 7.343, 20.922], [3.553, 10.591, 20.863], [10.26, 8.851, 23.483], [3.594, 10.604, 22.995], [3.595, 3.592, 22.986], [3.633, 5.339, 24.946], [10.26, 1.853, 23.478], [1.193, 1.854, 25.008], [1.19, 5.353, 25.004], [7.591, 10.603, 24.574], [5.648, 5.372, 19.508], [6.972, 2.166, 17.61], [0.872, 3.603, 23.187], [2.345, 10.599, 24.583], [6.444, 8.849, 24.997], [0.873, 10.6, 23.2], [8.711, 3.314, 20.916], [6.168, 8.808, 19.921], [6.439, 5.352, 24.995], [7.483, 9.021, 21.413], [8.88, 5.36, 24.937], [0.3, 5.415, 19.268], [9.853, 8.159, 14.414], [6.31, 0.503, 13.515], [8.344, 1.55, 14.661], [2.343, 7.095, 24.577], [9.387, 8.868, 17.823], [2.908, 9.864, 15.266], [5.003, 1.853, 23.476], [1.858, 3.607, 18.412], [6.441, 1.858, 24.999], [9.834, 7.275, 19.117], [4.817, 8.809, 21.409], [5.011, 8.847, 23.473], [8.962, 10.449, 20.809], [6.119, 10.602, 23.189], [3.157, 9.15, 18.015], [2.344, 3.599, 24.574], [6.126, 7.097, 23.175], [4.74, 5.634, 21.219], [5.165, 1.956, 13.239], [2.066, 9.83, 16.714], [7.935, 9.343, 19.071], [8.437, 10.531, 16.862], [2.509, 4.596, 15.972], [1.726, 0.959, 17.306], [5.783, 3.392, 13.885], [2.252, 1.305, 20.065], [6.794, 6.096, 15.2], [8.368, 4.016, 15.728], [8.355, 9.475, 14.55], [8.342, 1.744, 16.535], [8.405, 5.51, 16.593], [10.212, 10.478, 19.049], [3.374, 3.859, 17.47], [8.845, 7.427, 16.346], [2.195, 6.192, 15.33], [10.02, 5.275, 17.384], [7.23, 5.366, 17.853], [5.149, 8.03, 16.51], [2.378, 8.969, 20.829], [10.08, 3.491, 19.495], [4.342, 5.627, 17.657], [3.858, 7.448, 17.62], [0.363, 9.168, 16.355], [5.441, 7.168, 14.895], [9.86, 2.225, 17.23], [0.712, 6.592, 14.641], [3.715, 1.656, 14.029], [4.658, 3.572, 18.952]]}, "run_times": ["melt and quench of 2 cells with the learned potential PET-MAD, 64 runs (174 atoms): 3,781 to 7,024 s each on 4 vCPUs (AMD EPYC, Intel Xeon).", "r²SCAN relaxation, 128 runs (174 atoms): 132 to 1,080 s each on 16 vCPUs (AMD EPYC, Intel Xeon).", "HSE06 single point, 3 runs (174 atoms): 662 to 1,084 s each on 16 vCPUs (AMD EPYC, Intel Xeon)."]}